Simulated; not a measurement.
{"formula": "SrLaPd10", "space_group": "Pmmm", "property": "optical response and colour of a metal", "method": {"name": "r²SCAN", "program": "dft", "known_error": "In our tests on 21 metals, its reflectance near 633 nm missed the measured one by 4 percentage points in the median, but by 19 to 28 in copper, TiN and AuAl₂, and in an earlier test by 38 in VN."}, "notes": ["The spectrum is that of independent particles, without local fields or spin–orbit coupling. The free electrons' damping isn't calculated, but taken as 0.1 eV. The transitions between bands are smeared by 0.1 eV, and their lifetimes, which would smooth peaks and dips, are left out.", "A reflectance is a flat surface's at normal incidence, and the colour is that of its mirror reflection in daylight. They and ε are means over polarisations. The film is free-standing and has that mean ε, and the sunlight is AM1.5G. The sphere is far smaller than the wavelength, and a value for a range is a mean over photon energy.", "r²SCAN misplaces the f levels of La, so the transitions from or to them are unreliable.", "The lowest plasmon is taken as the first energy at which ε₁ rises through zero with an ε₂ under 2, or under 5 if that zero is sharp. The strongest peak of energy loss can lie far higher."], "structure": {"cell": {"a": 4.43, "b": 5.386, "c": 9.304}, "sites": [["Sr", "1a", 0, 0, 0], ["La", "1g", 0, 0.5, 0.5], ["Pd", "1d", 0.5, 0, 0.5], ["Pd", "1f", 0.5, 0.5, 0], ["Pd", "2q", 0, 0, 0.3374], ["Pd", "2r", 0, 0.5, 0.1721], ["Pd", "4v", 0.5, 0.251, 0.2522]], "relaxed_in": "r²SCAN", "starting_structure": "a calculated one from the Alexandria database"}, "values": {"unscreened_plasma_energy_of_free_electrons_eV": 4.15, "least_unscreened_plasma_energy_over_polarisations_eV": 3.34, "polarisation_of_plasmon_and_onset": "along a", "lowest_plasmon_eV": 7.79, "interband_onset_eV": null, "reflectance_percent": {"450 nm": 54, "550 nm": 59, "633 nm": 60, "650 nm": 59}, "permittivity_at_633_nm": {"ε1": -4.9, "ε2": 21}, "interband_ε2": {"0.5 eV": 41, "0.75 eV": 32, "1 eV": 34, "1.25 eV": 38, "1.5 eV": 29, "2 eV": 21, "3 eV": 12, "5 eV": 5.7}, "plasmonic_quality_−ε1/ε2_at_633_nm": 0.23, "colour_CIELAB": {"L*": 81, "a*": -1, "b*": 4, "C*": 4}, "sunlight_absorbed_by_an_opaque_piece_percent": 38, "daylight_through_a_10_nm_film_percent": 24, "width_of_hyperbolic_range_eV": 0.0, "absorption_of_a_small_sphere_in_water_um2_per_um3": {"400 to 700 nm": 17, "700 to 1350 nm": 4.8}, "mean_interband_ε2_from_800_to_2500_nm": 34}, "ground_state": {"method": "r²SCAN", "program": "dft", "energy_above_hull_meV_per_atom": 0, "magnetic_order": "none"}, "notes_on_the_results": {"notes": ["The free electrons' plasma energy is 4.15 eV (5.0 along a, 3.9 along b and 3.3 along c). The plasmon is given for light polarised along a, where the crystal conducts best. That polarisation's ε₁ first rises through zero at 0.96 eV, but with an ε₂ of 26 that is too damped to count as a plasmon. The lowest zero that is sharp, or has little loss, is the plasmon at 7.79 eV. By axis, the lowest plasmons are: 7.79 eV (a zero at 0.96 eV is too damped) along a, none under 8 eV (a zero at 0.74 eV is too damped) along b and none under 8 eV (a zero at 0.97 eV is too damped) along c.", "For light polarised along a, the ε₂ of the transitions between bands is already over 1 at 0.3 eV, the lowest energy that is looked at, so no onset is given. A clear window, in which it stays under 1 just above the plasmon, is looked for only where the plasmon lies under 5 eV.", "At 633 nm, by axis, ε is −12 + 21i along a, −1.3 + 21i along b and −1.5 + 21i along c. Depending on the polarisation, it reflects 67% along a, 55% along b and 56% along c, a contrast of 12 points.", "The absorption of a small sphere of it in water has no strong, clear peak between 0.5 and 5 eV, but rises to 87 μm² per μm³ by 5 eV. The sphere's plasmon needs ε₁ near −3.5 and a small ε₂.", "From 0.96 eV to 1.23 eV, ε₁ is negative for one polarisation and positive for another, and that is the widest of several such stretches. But to count as hyperbolic it has to be larger in size than ε₂ in both, and no such range is 0.05 eV wide. Within that stretch it comes nearest at 1.17 eV, where ε is 5.1 + 46i along a, −4.4 + 37i along b and −3.3 + 38i along c."]}, "run_times": {"this_property": ["r²SCAN single point with independent-particle optics (12 atoms, 280 k-points, 140-point k-mesh for the optics, 234 bands, k·p interpolation between the k-points): 4.6 min on 4 vCPUs (AMD EPYC)."]}}